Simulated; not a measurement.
{"formula": "Sc4MgHf", "space_group": "P4/mmm", "property": "magnetic ground state among collinear orders", "method": {"name": "r²SCAN", "program": "dft", "known_error": "On metals with no moment on V to Ni or in an f shell in our tests, it told rightly whether a magnet has a net moment or is an antiferromagnet in 4 of 7, gave moments to 7 of 18 that have no magnetic order, and made weak magnets' moments several times too large. Its competing phases and elements may have used any of our builds. Put on one zero, their energies agreed within 0.13 meV per atom in nine of ten, but about one magnetic run in fifty ended in another state."}, "notes": ["The moments are spins alone, and a site's is that within a sphere whose radius is about 0.4 of its atom's shortest bond.", "A label such as Sc1 counts that element's sites, in the structure's order.", "The values with spin–orbit coupling rest on a further run, with no atom moved and the spins started along c. All the others leave it out.", "r²SCAN can give a metal moments that are too large, or that the real one lacks, and can choose the wrong order."], "caution": "Some of these results are doubtful; see the notes after them.", "structure": {"cell": {"a": 3.265, "c": 13.5}, "sites": [["Sc", "2g", 0, 0, 0.3379], ["Sc", "2h", 0.5, 0.5, 0.1661], ["Mg", "1a", 0, 0, 0], ["Hf", "1d", 0.5, 0.5, 0.5]], "relaxed_in": "r²SCAN", "starting_structure": "a calculated one from the Alexandria database"}, "values": {"magnetic_order": "antiferromagnetic", "kind_of_order_is_decided_in_this_method": true, "net_moment_μB_per_formula_unit": 0.0, "site_moments_μB": {"Sc1": [0.21, -0.21], "Sc2": [0.53, -0.53]}, "with_spin_orbit": {"sizes_of_spin_moments_μB": {"Sc": {"from": 0.19, "to": 0.51}}}, "without_it_on_the_same_k_points": {"sizes_of_spin_moments_μB": {"Sc": {"from": 0.19, "to": 0.51}}}, "list_of_orders": [{"order": "the ground state's order (spins opposed in none of the Sc1–Sc1 pairs at 3.26 Å, none of the Sc2–Sc2 pairs at 3.26 Å, all of the Sc1–Sc1 pairs at 4.38 Å, all of the Sc2–Sc2 pairs at 4.49 Å and all of the Sc1–Sc2 pairs at 7.08 Å)", "energy_meV_per_magnetic_atom": -14.3}, {"order": "spins opposed in none of the Sc1–Sc1 pairs at 3.26 Å, none of the Sc2–Sc2 pairs at 3.26 Å, none of the Sc1–Sc1 pairs at 4.38 Å, all of the Sc2–Sc2 pairs at 4.49 Å and none of the Sc1–Sc2 pairs at 7.08 Å", "energy_meV_per_magnetic_atom": -12.3}, {"order": "spins opposed in none of the Sc1–Sc1 pairs at 3.26 Å, none of the Sc2–Sc2 pairs at 3.26 Å, none at 4.49 Å and all of the Sc1–Sc2 pairs at 7.08 Å (0.2 to 0.4 μB on only 3/4 of the Sc)", "energy_meV_per_magnetic_atom": -3.8}, {"order": "parallel spins", "energy_meV_per_magnetic_atom": 0}]}, "ground_state": {"method": "r²SCAN", "program": "dft", "energy_above_hull_meV_per_atom": 52}, "notes_on_the_results": {"notes": ["By their coarse meshes of k-points, the list's energies can be several meV off.", "Spins are parallel out to 3.26 Å, and opposed in all of the Sc2–Sc2 pairs at 4.49 Å and in none at 4.62 Å. That leaves out the Sc atoms with smaller moments. The spins form alternating (001) layers, 4.5 to 9.0 Å apart.", "This is the lowest state found from 20 collinear starts. The list's distances and energies, per magnetic atom, are from rougher runs with fewer k-points, on the structure relaxed from parallel spins. With the full k-points, and relaxed only where that promised a gain, this state lies 18.4 meV per magnetic atom below parallel spins. Relaxing this order promised next to no gain, so its structure is the one to which the parallel start relaxed. The list leaves out further states, from −3.8 up. The atoms that count as magnetic here are half of the Sc."]}}